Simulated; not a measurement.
{"formula": "FrSO3F", "space_group": "P2_1/c", "property": "relaxed structure and formation energy", "method": {"name": "r²SCAN", "program": "dft", "known_error": "On oxides and halides in our tests, it missed measured formation enthalpies by 0.07 eV per atom and volumes by 1% on average."}, "notes": ["A learned potential took the relaxation's first steps, and DFT finished it. No distortion of lower symmetry was looked for, except any that an order of spins or orbitals brings, so the crystal may be unstable against one.", "The values with spin–orbit coupling rest on a further run, with no atom moved. All the others leave it out.", "The hull is built from a list of measured and predicted phases of these elements, in the same method. Most of those were relaxed by a learned potential and then loosely by DFT, which in a few left the potential's cell as it was.", "A label such as O1 counts that element's sites, in the structure's order.", "Our list of phases has no other structure of this formula, so none was compared.", "Nearly all the compounds of Fr from which the hull is built are copies of like elements' compounds, so a missing competing phase is likelier than usual.", "Francium has no stable isotope, so this crystal is radioactive.", "The gap in r²SCAN is typically 20 to 30% too narrow, by our tests."], "values": {"formation_energy_eV_per_atom": -1.964, "energy_above_hull_meV_per_atom": 0, "band_gap_eV": 5.93, "gap_is_direct": true, "least_direct_gap_eV": 5.93, "density_g_per_cm3": 4.5, "volume_Å3_per_atom": 19.82, "magnetic_order": "none", "formation_energy_with_spin_orbit_eV_per_atom": -1.963, "band_gap_with_spin_orbit_eV": 5.93, "least_direct_gap_with_spin_orbit_eV": 5.93, "dimensions_of_bonding": 3, "is_polar": false, "nearest_neighbours_Å": {"S–O": 1.44, "S–F": 1.62, "Fr–O": 3.22}, "neighbours": {"Fr": "9 O at 3.22 to 3.51 Å and 3 F (1 at 3.42, 1 at 3.47 and 1 at 3.56 Å)", "S": "3 O at 1.44 Å and 1 F at 1.62 Å", "O1": "1 S at 1.44 Å and 3 Fr (1 at 3.26, 1 at 3.38 and 1 at 3.51 Å)", "O2": "1 S at 1.44 Å and 3 Fr (1 at 3.22, 1 at 3.28 and 1 at 3.29 Å)", "O3": "1 S at 1.44 Å and 3 Fr (1 at 3.22, 1 at 3.28 and 1 at 3.43 Å)", "F": "1 S at 1.62 Å and 3 Fr (1 at 3.42, 1 at 3.47 and 1 at 3.56 Å)"}, "shortest_distances_of_other_pairs_Å": {"Fr–S": 3.89}, "lowest_mixture_of_other_formulas": [{"formula": "Fr2S2O7", "space_group": "P-1", "share_of_atoms": 0.611, "formation_energy_eV_per_atom": -1.777, "structure_is_by_analogy": true}, {"formula": "SO2F2", "space_group": "P4_12_12", "share_of_atoms": 0.278, "formation_energy_eV_per_atom": -1.636, "structure_is_from": "the Materials Project"}, {"formula": "FrF", "space_group": "Fm-3m", "share_of_atoms": 0.111, "formation_energy_eV_per_atom": -2.761, "structure_is_by_analogy": true}], "energy_above_that_mixture_meV_per_atom": -117}, "structure": {"cell": {"a": 8.078, "b": 8.047, "c": 8.309, "beta": 118.28}, "sites": [["Fr", "4e", 0.2367, 0.1111, 0.2419], ["S", "4e", 0.2379, 0.5938, 0.2327], ["O", "4e", 0.0982, 0.7134, 0.1192], ["O", "4e", 0.1888, 0.0053, 0.8487], ["O", "4e", 0.3306, 0.504, 0.1474], ["F", "4e", 0.4056, 0.7113, 0.3777]], "relaxed_in": "r²SCAN", "before_relaxation": {"source": "a guess, made by putting other elements into another crystal's structure, with its cell estimated from like compounds, by learned potentials and a fit to DFT's volumes", "space_group": "P2_1/c", "cell": {"a": 7.86, "b": 8.099, "c": 8.186, "beta": 115.03}, "sites": [["Fr", "4e", 0.2344, 0.1114, 0.2353], ["S", "4e", 0.2386, 0.5963, 0.229], ["O", "4e", 0.0928, 0.7122, 0.1189], ["O", "4e", 0.1909, 0.007, 0.85], ["O", "4e", 0.3379, 0.5103, 0.1383], ["F", "4e", 0.4012, 0.7194, 0.3684]]}}, "notes_on_the_results": {"notes": ["The formation energy is relative to bcc Fr (a calculated form, as the solid has never been made), orthorhombic S₈, O₂ molecules and F₂ molecules.", "The relaxed crystal is itself among the listed phases, one built by analogy with a form of CsSO₃F.", "No moments survive from a start with parallel spins.", "The band gap is direct, at Γ. The valence bands are as high at the zone-boundary point k = (0, 0.5, 0), to within 0.01 eV. Here k is in the reciprocal axes of the conventional cell."]}, "run_times": {"relaxation_and_ground_state": ["The learned potential PET-MAD, first guess at the structure, which DFT may not use (24 atoms): 13 s on 4 vCPUs (Intel Xeon).", "r²SCAN single point, 2 runs (24 atoms): 31 s (90 k-points) and 39 s (3×3×3 k-mesh, spin-polarised) on 16 vCPUs (Intel Xeon).", "r²SCAN single point (24 atoms, 16 k-points): 33 s on 4 vCPUs (Intel Xeon).", "r²SCAN relaxation (24 atoms, 3×3×3 k-mesh, 11 steps): 99 s on 16 vCPUs (Intel Xeon).", "r²SCAN single point with band energies, 2 runs (24 atoms, 3×3×3 k-mesh): 18 s (bands at 96 k-points) and 27 s (bands at 19 k-points) on 16 vCPUs.", "r²SCAN+SOC single point with band energies (24 atoms, 16 k-points, bands at 15 k-points): 2.8 min on 16 vCPUs (Intel Xeon).", "Together these used 1.7 vCPU-hours."]}}